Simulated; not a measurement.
{"formula": "Ba2CoMoO6", "space_group": "Fm-3m", "property": "magnetic ground state among collinear orders", "method": {"name": "r²SCAN+U (U = 2.3 eV on Co and 2.7 eV on Mo)", "program": "dft", "known_error": "On oxides and halides with a U in our tests, it told rightly whether a magnet has a net moment or is an antiferromagnet in 158 of 184, missed measured ordered moments by 0.3 μB on average, and gave an order to 10 of 11 that really have none."}, "notes": ["The moments are spins alone, and a site's is that within a sphere whose radius is about 0.4 of its atom's shortest bond.", "In our tests on oxides, the gap in r²SCAN with a U missed measured ones by 0.5 eV on average, and was about as often too wide as too narrow."], "caution": "Some of these results are doubtful; see the notes after them.", "structure": {"cell": {"a": 8.104}, "sites": [["Ba", "8c", 0.25, 0.25, 0.25], ["Co", "4a", 0, 0, 0], ["Mo", "4b", 0.5, 0.5, 0.5], ["O", "24e", 0.2623, 0, 0]], "relaxed_in": "r²SCAN+U (U = 2.3 eV on Co and 2.7 eV on Mo)", "starting_structure": "a measured one from the Crystallography Open Database"}, "values": {"magnetic_order": "antiferromagnetic", "kind_of_order_is_decided_in_this_method": true, "net_moment_μB_per_formula_unit": 0.0, "site_moments_μB": {"Co": [2.64, -2.64]}, "list_of_orders": [{"order": "the ground state's order (spins opposed in half of the Co–Co pairs at 5.73 Å)", "energy_meV_per_magnetic_atom": -9.3}, {"order": "spins opposed in 2/3 of the Co–Co pairs at 5.73 Å", "energy_meV_per_magnetic_atom": -0.3}, {"order": "parallel spins", "energy_meV_per_magnetic_atom": 0}, {"order": "no moments", "energy_meV_per_magnetic_atom": 2318}]}, "ground_state": {"method": "r²SCAN+U", "program": "dft", "energy_above_hull_meV_per_atom": 0}, "notes_on_the_results": {"notes": ["By their coarse meshes of k-points, the list's energies can be several meV off.", "Spins are opposed in half of the Co–Co pairs at 5.73 Å and in all at 8.10 Å. The spins form alternating (111) layers, 4.7 Å apart.", "This is the lowest state found from four collinear starts. The list's distances and energies, per Co, are from rougher runs with fewer k-points, on the structure relaxed from parallel spins. With the two compared states relaxed and with the full k-points, this state lies 9.4 meV per Co below parallel spins. In the list, the state at +2318 is a metal.", "The electrons with a U may settle in several states, and this is the lowest that a search found in this cell. The orbitals with a U have less symmetry than the starting structure, and the atoms were free to follow. A run that starts from free atoms' orbitals, with high parallel spins, ends instead in a metal. Before DFT's relaxation, which may have begun from a structure that a learned potential had relaxed, that lies 91 meV per atom above the lowest state that a search of the orbitals finds."]}}